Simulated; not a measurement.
{"formula": "Ca5In2Sb", "space_group": "I4/mcm", "property": "orbital make-up of the electronic states", "method": {"name": "r²SCAN, with Löwdin's projections of the states", "program": "our DFT code", "known_error": "In our tests on 61 crystals, our DFT code and VASP agreed within 0.05 eV on a centre and 1 point on a share nine times in ten, but another choice of orbitals often changes a share by 10 to 60% of itself, and typically moves a centre by 0.1 eV, or by 0.3 for an early metal's d and 0.7 for a metal's p."}, "notes": ["Our DFT code projects the states on free atoms' orbitals, made orthogonal by Löwdin's method, and our own script averages over energy, so counts and shares are approximate.", "A shell's centre is the mean energy of the middle 80% of its filled states, over all its element's atoms, and its marks are the means around their 10% and 90% points. Its count includes its share of the bonds, so a formally empty shell has one too.", "Energies are from the Fermi level, and states are counted down to −17 eV. A shell may have gaps between its marks, so its centre is a mean and needn't be a level. Weight in a distant band can pull a mark far out, and the centre too.", "Densities of states are of both spins, and are converged to about 5%, except beside narrow peaks and in dips. Those at the Fermi level are averaged over about 0.1 eV, so beside a steep edge they take in its tail.", "The rest of the states lies in shells that aren't named, such as most elements' outer s, or in no orbital, as between the atoms. Most metals' empty p shells aren't projected on, so their neighbours' counts and shares take in part of that weight.", "The empty d shell of Ca is projected on for the shares, and not for the counts.", "The d shell of Ca is wide enough to take in part of the neighbours' states, so its weight at the Fermi level can be too high.", "These states are calculated without spin–orbit coupling, which would split In 5p and Sb 5p."], "caution": "The crystal's structure or ground state is in some doubt; see the notes after the results.", "values": {"filled_shells": {"In 5s": {"electrons_per_atom": 1.5, "centre_eV": -5.25, "lower_mark_eV": -6.6, "upper_mark_eV": -2.5}, "In 5p": {"electrons_per_atom": 3.4, "centre_eV": -1.16, "lower_mark_eV": -3.5, "upper_mark_eV": -0.2}, "Sb 5s": {"electrons_per_atom": 1.8, "centre_eV": -9.1, "lower_mark_eV": -9.2, "upper_mark_eV": -7.6}, "Sb 5p": {"electrons_per_atom": 4.8, "centre_eV": -2.28, "lower_mark_eV": -3.1, "upper_mark_eV": -0.9}}, "states_at_the_fermi_level_per_eV_per_atom": 0.68, "mean_states_per_eV_per_atom_in_ranges_from_the_fermi_level": {"−1.5 to 0 eV": 0.63, "−0.3 to 0 eV": 0.87, "0 to 0.3 eV": 0.55, "0 to 1.5 eV": 0.54}, "shares_at_the_fermi_level_percent": {"Ca 3d": 44, "In 5p": 41, "Sb 5p": 4, "In 5s": 1, "the rest": 10}, "states_at_the_fermi_level_per_eV_per_atom_of_its_element": {"Ca 3d": 0.48, "In 5s": 0.016, "In 5p": 1.12, "Sb 5s": 0.01, "Sb 5p": 0.22}}, "structure": {"cell": {"a": 8.382, "c": 14.459}, "sites": [["Ca", "4c", 0, 0, 0], ["Ca", "16l", 0.1705, 0.6705, 0.1443], ["In", "8h", 0.3769, 0.8769, 0], ["Sb", "4a", 0, 0, 0.25]], "relaxed_in": "r²SCAN", "starting_structure": "a calculated one from the Alexandria database"}, "ground_state": {"method": "r²SCAN", "program": "our DFT code", "energy_above_hull_meV_per_atom": 59, "magnetic_order": "ferromagnetic"}, "notes_on_the_results": {"notes": ["Within 1.5 eV of the Fermi level the density of states, per eV and atom and averaged over about 0.1 eV, is highest (1.02) at +1.35 eV. Within 1.5 eV of the Fermi level it is lowest (0.23) at +0.80 eV.", "The remaining notes are on the crystal's structure and ground state.", "DFT often gives a metal weak moments that the real one lacks, so this one's may not be real."]}, "run_times": {"this_property": ["Our DFT code, r²SCAN single point with density of states, 2 runs (16 atoms, 200 k-points, 24×24×24 k-mesh for the density of states, spin-polarised): 17 to 24 min each on 16 vCPUs (Intel Xeon).", "Of these, the runs added for the analysis of the shells (methods run: r²SCAN) used 4.4 vCPU-hours.", "Of these, the runs added for the analysis of the Fermi level (methods run: r²SCAN) used 6.4 vCPU-hours.", "A calculation may also rest on runs that weren't added for it."]}}